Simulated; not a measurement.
{"formula": "NbFeSb", "space_group": "F-43m", "property": "the elastic constants, and the bulk, shear and Young's moduli, in a hybrid", "method": {"name": "small strains in a hybrid, starting from the crystal as relaxed in PBE0", "program": "dft", "run_in": "PBE0", "as_run": ["The DFT code strained the relaxed crystal in PBE0. Its stresses are corrected for a coarse k-mesh by runs of r²SCAN."], "in_general": "The crystal is strained slightly along each independent direction, in the hybrid that relaxed it and its own magnetic order. Each cell's atoms are relaxed on a coarse k-mesh, and r²SCAN's change of stress on a fine one corrects for that, except in a magnetic or correlated insulator, or where a strain nearly closes r²SCAN's gap. The moduli are Hill's means at 0 K. The DFT code relaxes the crystal and each strained cell's atoms, and gives the stresses. Our own scripts combine them and fit the constants."}, "notes": ["The DFT code strained the relaxed crystal in PBE0. Its stresses are corrected for a coarse k-mesh by runs of r²SCAN."], "values": {"bulk_modulus_in_GPa": 193, "shear_modulus_in_GPa": 94, "Young's_modulus_in_GPa": 243}, "structure": {"cell": {"a": 5.88}, "sites": [["Nb", "4a", 0, 0, 0], ["Fe", "4c", 0.25, 0.25, 0.25], ["Sb", "4b", 0.5, 0.5, 0.5]], "relaxed_in": "PBE0", "starting_structure": "a calculated one from the Materials Project"}, "notes_on_the_results": {"notes": ["Elastic constants in GPa (atoms relaxed under strains of about 1%): C₁₁ = 373, C₁₂ = 103, C₄₄ = 74.1.", "A polycrystal, by Hill's mean: bulk modulus 193 GPa, shear modulus 94.3 GPa, Young's modulus 243 GPa, Poisson's ratio 0.29.", "Held at PBE0's lattice and not its own, and with its atoms relaxed, r²SCAN gives a bulk modulus of 198 GPa and a shear modulus of 95.0 GPa."]}, "run_times": {"this_calculation": ["r²SCAN relaxation in a fixed cell for the elastic constants, 3 runs (3 atoms, 1,024 k-points): from 4 s (1 step) to 12 s (3 steps) on 4 vCPUs (AMD EPYC), summing to 28 s.", "PBE0 relaxation in a fixed cell for the elastic constants, 2 runs (3 atoms, 6×6×6 k-mesh, 2 steps): 10 to 41 s each on 16 vCPUs.", "r²SCAN single point for the elastic constants, 4 runs (3 atoms): from 4 s (6×6×6 k-mesh) to 7 s (1,024 k-points) on 4 vCPUs (AMD EPYC), summing to 22 s.", "Together these used 17 vCPU-minutes."]}}